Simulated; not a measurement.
{"formula": "C11H11N9O3", "space_group": "P-1", "property": "orbital make-up of the electronic states", "method": {"name": "r²SCAN+rVV10, with Löwdin's projections of the states", "program": "our DFT code", "known_error": "In our tests on 61 crystals, our DFT code and VASP agreed within 0.05 eV on a centre and 1 point on a share nine times in ten, but another choice of orbitals often changes a share by 10 to 60% of itself, and typically moves a centre by 0.1 eV, or by 0.3 for an early metal's d and 0.7 for a metal's p."}, "notes": ["Our DFT code projects the states on free atoms' orbitals, made orthogonal by Löwdin's method, and our own script averages over energy, so counts and shares are approximate.", "A shell's centre is the mean energy of the middle 80% of its filled states, over all its element's atoms, and its marks are the means around their 10% and 90% points. Its count includes its share of the bonds, so a formally empty shell has one too.", "Energies are from the valence-band top, and states are counted down to −12 eV. A shell may have gaps between its marks, so its centre is a mean and needn't be a level. Weight in a distant band can pull a mark far out, and the centre too.", "The shares of the highest filled and the lowest empty state are means over any states that are degenerate with them. Those within 0.3 eV can differ, since a flatter band nearby can outweigh that state.", "The rest of the states lies in shells that aren't named, such as most elements' outer s, or in no orbital, as between the atoms.", "The remaining notes are on the crystal's structure and ground state.", "In a crystal of molecules, the gap in r²SCAN+rVV10 was typically 35 to 45% narrower than by G₀W₀ in our tests."], "caution": "Some of these results are doubtful; see the notes after them.", "values": {"filled_shells": {"C 2p": {"electrons_per_atom": 2.4, "centre_eV": -5.64, "lower_mark_eV": -10.2, "upper_mark_eV": -1.2}, "H 1s": {"electrons_per_atom": 0.6, "centre_eV": -6.34, "lower_mark_eV": -10.5, "upper_mark_eV": -3.3}, "O 2p": {"electrons_per_atom": 4.7, "centre_eV": -2.89, "lower_mark_eV": -6.5, "upper_mark_eV": -0.4}, "N 2p": {"electrons_per_atom": 3.5, "centre_eV": -4.74, "lower_mark_eV": -10.0, "upper_mark_eV": -0.8}}, "shares_within_0.3_eV_of_the_valence_band_top_percent": {"N 2p": 34, "O 2p": 32, "C 2p": 24, "H 1s": 3, "the rest": 8}, "shares_within_0.3_eV_of_the_conduction_band_bottom_percent": {"N 2p": 67, "C 2p": 24, "O 2p": 5, "H 1s": 1, "the rest": 3}, "shares_of_the_highest_filled_state_percent": {"N 2p": 36, "C 2p": 29, "O 2p": 24, "H 1s": 3, "the rest": 8}, "shares_of_the_lowest_empty_state_percent": {"N 2p": 67, "C 2p": 23, "O 2p": 6, "H 1s": 1, "the rest": 3}}, "structure": {"cell": {"a": 8.204, "b": 9.12, "c": 10.296, "alpha": 68.02, "beta": 91.91, "gamma": 63.16}, "sites": [["C", "2i", 0.0154, 0.2437, 0.4004], ["C", "2i", 0.0137, 0.49, 0.2569], ["C", "2i", 0.0271, 0.3185, 0.8023], ["C", "2i", 0.1162, 0.3576, 0.2108], ["C", "2i", 0.1882, 0.0444, 0.2827], ["C", "2i", 0.2895, 0.6889, 0.8638], ["C", "2i", 0.3478, 0.9119, 0.128], ["C", "2i", 0.3812, 0.5297, 0.8451], ["C", "2i", 0.388, 0.8306, 0.677], ["C", "2i", 0.4059, 0.3414, 0.4503], ["C", "2i", 0.4807, 0.6703, 0.6604], ["H", "2i", 0.0099, 0.8516, 0.5148], ["H", "2i", 0.1754, 0.0847, 0.7759], ["H", "2i", 0.2003, 0.2666, 0.6643], ["H", "2i", 0.2139, 0.6938, 0.9483], ["H", "2i", 0.2231, 0.527, 0.5135], ["H", "2i", 0.239, 0.8791, 0.1101], ["H", "2i", 0.3203, 0.6114, 0.3735], ["H", "2i", 0.3767, 0.4084, 0.9133], ["H", "2i", 0.3937, 0.9516, 0.6089], ["H", "2i", 0.392, 0.9564, 0.0292], ["H", "2i", 0.4668, 0.7929, 0.2145], ["O", "2i", 0.0449, 0.7384, 0.1019], ["O", "2i", 0.1774, 0.9108, 0.3553], ["O", "2i", 0.4, 0.206, 0.5352], ["N", "2i", 0.0458, 0.5848, 0.6268], ["N", "2i", 0.1139, 0.2019, 0.304], ["N", "2i", 0.1452, 0.2164, 0.7447], ["N", "2i", 0.2071, 0.3553, 0.1037], ["N", "2i", 0.2707, 0.0625, 0.1683], ["N", "2i", 0.283, 0.2122, 0.0836], ["N", "2i", 0.2924, 0.8395, 0.7791], ["N", "2i", 0.3124, 0.5058, 0.4473], ["N", "2i", 0.4766, 0.5203, 0.7441]], "relaxed_in": "r²SCAN+rVV10", "starting_structure": "a measured one from the Crystallography Open Database"}, "ground_state": {"method": "r²SCAN+rVV10", "program": "our DFT code", "energy_above_hull_meV_per_atom": 229, "magnetic_order": "none"}, "notes_on_the_results": {"notes": ["What a shell has below the lowest energy that is counted, as in the 2s bands of N, O and F, is left out, so its count can be short. That limit may run through a band here, so the marks and centres of C 2p, H 1s and N 2p may depend on it.", "The remaining notes are on the crystal's structure and ground state.", "Its volume ends 8% smaller than in the measured structure from which it began. The calculation leaves out thermal and zero-point expansion."]}, "run_times": {"this_property": ["Our DFT code, r²SCAN+rVV10 single point with density of states (68 atoms, 48 k-points, 384-point k-mesh for the density of states): 4.5 min on 16 vCPUs (Intel Xeon)."]}}